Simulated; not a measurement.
{"formula": "Ca3BN2I3", "space_group": "R32", "property": "Bader charges", "method": {"name": "r²SCAN+rVV10, with Bader's analysis of the density", "program": "our DFT code", "known_error": "In our tests on over 100 crystals, our DFT code's and VASP's mean charges of an element differed by 0.01 e in the median, and by about 0.3 e at most, in perchlorates, where our DFT code's match a calculation with all the electrons."}, "notes": ["A Bader charge is not an oxidation state: in a salt it's usually smaller, and in an alloy it also counts how the atoms share the space.", "Our own script averages the atoms' charges, and gives any maximum of the density on a bond between two like atoms of a non-metal or metalloid to those atoms.", "The values leave out spin–orbit coupling.", "The remaining notes are on the crystal's structure and ground state.", "The gap in r²SCAN+rVV10 is typically 20 to 30% too narrow, by our tests."], "values": {"mean_charges_e": {"Ca": 1.54, "B": 2.14, "N": -2.2, "I": -0.78}, "mean_basin_volumes_Å3": {"Ca": 14.1, "B": 3.5, "N": 21.6, "I": 51.6}}, "structure": {"cell": {"a": 16.615, "c": 12.334}, "sites": [["Ca", "9d", 0.5141, 0, 0], ["Ca", "9d", 0.7227, 0, 0], ["Ca", "18f", 0.0646, 0.9117, 0.6777], ["B", "3b", 0, 0, 0.5], ["B", "9e", 0.7644, 0, 0.5], ["N", "6c", 0, 0, 0.391], ["N", "18f", 0.0015, 0.7639, 0.3919], ["I", "9e", 0.2291, 0, 0.5], ["I", "9e", 0.4999, 0, 0.5], ["I", "18f", 0.084, 0.1791, 0.1477]], "relaxed_in": "r²SCAN+rVV10", "starting_structure": "a calculated one from the Materials Project"}, "ground_state": {"method": "r²SCAN+rVV10", "program": "our DFT code", "energy_above_hull_meV_per_atom": 0, "magnetic_order": "none"}, "run_times": {"this_property": ["Our DFT code, r²SCAN+rVV10 single point with Bader charges (36 atoms, 54 k-points): 51 s on 16 vCPUs (AMD EPYC)."]}}